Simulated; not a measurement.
{"formula": "Ba3As2P", "space_group": "P-62m", "property": "electronic permittivity and Born charges", "method": {"name": "HSE06 perturbation theory, with the ions held, on the structure from r²SCAN+rVV10", "program": "dft", "known_error": "In our tests of HSE06 on 19 crystals without moments, the electronic permittivity was typically 2% from the measured one, and at worst 35% too low."}, "notes": ["The indices and the reflectance, at normal incidence, hold well below the gap and above the vibrations, and the polarisability is by Clausius and Mossotti's relation. A single permittivity is a mean over directions, and the single index and the reflectance follow from the mean electronic permittivity. The principal indices are listed lowest first, and the birefringence is their spread.", "Tensors have x along a and y in the plane of a and b, and a Born tensor is that of the atom at its site's listed position, with a row for each direction of the field. An element's sites are numbered in the structure's order.", "The structure's stability wasn't tested in HSE06."], "caution": "Some of these results are doubtful; see the notes after them.", "structure": {"cell": {"a": 8.61, "c": 6.492}, "sites": [["Ba", "3f", 0.2983, 0, 0], ["Ba", "3g", 0.6453, 0, 0.5], ["As", "4h", "1/3", "2/3", 0.1951], ["P", "2e", 0, 0, 0.3267]], "relaxed_in": "r²SCAN+rVV10", "starting_structure": "a calculated one from the Open Quantum Materials Database"}, "values": {"electronic_permittivity": 6.93, "refractive_index": 2.63, "principal_refractive_indices": [2.487, 2.487, 2.903], "birefringence": 0.416, "reflectance_below_the_gap": 0.202, "electronic_polarisability_Å3_per_formula_unit": 33.0, "electronic_permittivity_tensor": [[6.18, 0, 0], [0, 6.18, 0], [0, 0, 8.43]], "born_charges_e": [{"site": "Ba1", "mean": 2.15, "tensor": [[2.22, 0, 0], [0, 2.17, 0], [0, 0, 2.05]]}, {"site": "Ba2", "mean": 2.39, "tensor": [[2.26, 0, 0], [0, 2.2, 0], [0, 0, 2.71]]}, {"site": "As", "mean": -2.24, "tensor": [[-2.16, 0.01, 0], [-0.01, -2.16, 0], [0, 0, -2.4]]}, {"site": "P", "mean": -2.32, "tensor": [[-2.31, 0, 0], [0, -2.31, 0], [0, 0, -2.34]]}]}, "ground_state": {"method": "r²SCAN+rVV10", "program": "dft", "energy_above_hull_meV_per_atom": 9, "magnetic_order": "none"}, "notes_on_the_results": {"notes": ["Where the gap without exact exchange is narrow or closed, as it is here, HSE06's electronic permittivity can be far off.", "The remaining notes are on the crystal's structure and ground state.", "At its size, the gap in r²SCAN+rVV10 is typically 20 to 40% too narrow, by our tests, and can be under half the real one."]}, "run_times": {"this_property": ["HSE06 single point (12 atoms, 36 k-points): 26 s on 16 vCPUs (AMD EPYC).", "HSE06 DFPT permittivity and Born charges with their ground state (12 atoms, 36 k-points, 8×8×8 k-mesh for the field's response in a reduced basis, 2×2×2 k-mesh for the exact exchange in that response): 38 min on 32 vCPUs (AMD EPYC).", "Together these used 20 vCPU-hours."]}}